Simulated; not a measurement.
{"formula": "NiAu2", "space_group": "I4/mmm", "property": "magnetic ground state among collinear orders", "method": {"name": "r²SCAN", "program": "dft", "known_error": "On metals of V to Ni other than oxides and halides in our tests, it told rightly whether a magnet has a net moment or is an antiferromagnet in 82 of 96, made strong magnets' net moments 14% too large on average, and gave moments to 13 of 22 that have no magnetic order. Its competing phases and elements may have used any of our builds. Put on one zero, their energies agreed within 0.13 meV per atom in nine of ten, but about one magnetic run in fifty ended in another state."}, "notes": ["The moments are spins alone, and a site's is that within a sphere whose radius is about 0.4 of its atom's shortest bond.", "The values with spin–orbit coupling rest on a further run, with no atom moved and the spins started along c. All the others leave it out.", "Plain r²SCAN's moments in the antiferromagnetic metals that we tested were about right where the measured ones are large, but 1 to 2 μB too high where those are about 2 μB or less. Plain r²SCAN also gives moments, small or large, to many metals that have no magnetic order."], "caution": "Some of these results are doubtful; see the notes after them.", "structure": {"cell": {"a": 2.887, "c": 11.031}, "sites": [["Ni", "2a", 0, 0, 0], ["Au", "4e", 0, 0, 0.3466]], "relaxed_in": "r²SCAN", "starting_structure": "a calculated one from the Alexandria database"}, "values": {"magnetic_order": "antiferromagnetic", "kind_of_order_is_decided_in_this_method": true, "net_moment_μB_per_formula_unit": 0.0, "site_moments_μB": {"Ni": [0.77, -0.77]}, "with_spin_orbit": {"sizes_of_spin_moments_μB": {"Ni": 0.72}}, "without_it_on_the_same_k_points": {"sizes_of_spin_moments_μB": {"Ni": 0.74}}, "list_of_orders": [{"order": "the ground state's order (spins opposed in half of the Ni–Ni pairs at 2.89 Å)", "energy_meV_per_magnetic_atom": -18.7}, {"order": "spins opposed in all of the Ni–Ni pairs at 2.89 Å (0.4 μB on Ni)", "energy_meV_per_magnetic_atom": -3.9}, {"order": "no moments", "energy_meV_per_magnetic_atom": 0}]}, "ground_state": {"method": "r²SCAN", "program": "dft", "energy_above_hull_meV_per_atom": 77}, "notes_on_the_results": {"notes": ["By their coarse meshes of k-points, the list's energies can be several meV off.", "Spins are opposed in half of the Ni–Ni pairs at 2.89 Å and in all at 4.08 Å. The spins form alternating (101) layers, 2.8 Å apart. Only some starts reach its moments, and DFT often gives such a metal moments that the real one lacks, so this one's may not be real.", "This is the lowest state found from seven collinear starts. The list's distances and energies, per Ni, are from rougher runs with fewer k-points, on the structure relaxed from parallel spins. With the two compared states relaxed and with the full k-points, this state lies 25 meV per Ni below the state without moments.", "In its magnetic order, a distortion strains the crystal by up to 0.6%, which is averaged out in the structure that is given."]}}